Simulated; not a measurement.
{"material": "amorphous SiO₂/largely crystalline HfO₂ with an oxide layer of 50% Nb and 50% Ta", "family": "dipole layers between amorphous silica and largely crystalline hafnia", "design": {"dopant": "Nb", "codopant": "Ta", "share": 50}, "added_cations_1e14_per_cm2": {"Nb": 3.63, "Ta": 3.63}, "method": "Learned potentials made this structure. NEP89 quenched the two films, and PET-MAD relaxed them, and then, with every mass set to 25 u, melted the middle of the stack at 5000 K, held it at 3200 K for 4.5 ps, cooled it to 1400 K in 9 ps and then to 100 K, and relaxed it. r²SCAN at 500 eV (PAW, Γ point, dipole correction) then relaxed it for up to 12 steps, towards 0.12 eV/Å. Atoms tagged 0 stayed where the potentials put them, and those tagged 2 moved as one body. The undoped stacks' and crystalline oxides' values were calculated beforehand in the DFT code, with the same PAW files. A threshold shift is the vacuum step of a blank, which is the same stack with a layer of HfO₂, less this stack's.", "check_against_measurements": "This method missed its check: for six elements, differences between mean shifts were 0.32 V off, where 0.25 was allowed and predicting no change gives 0.44. That supports a large change's direction, and not its size. The other quantities are unchecked. No measured shift was compared for Nb.", "limits": "There is no silicon channel, gate metal or fixed charge, and the layer was put at the interface by hand. The potentials have no explicit long-range electrostatics. PET-MAD's energies favour large dipoles more than r²SCAN's do, so it probably exaggerates differences between layers. The slab's free faces can set its gap. The melt's height is fixed by an assumed volume for each oxide, which the added thickness mostly repeats.", "note": "This is one small glass. Its step scatters from glass to glass by 0.6 to 1.2 V, depending on the layer, so only the mean of many is a prediction. A state's shares are as the DFT code divides it among the atoms, and another division would give other shares.", "zero_of_the_shifts": "The blank only adds HfO₂ to HfO₂, which should shift nothing, yet its vacuum step lies 0.26 ± 0.05 V from that of the stack with no layer, for an unknown cause. So the zero of these shifts is unsure by about that much, and those from the blank were mostly more negative than the measured ones. This layer's mean shift is negative from the blank and positive from the stack with no layer, so the calculation doesn't show which way it moves a threshold.", "threshold_shift_of_all_cells_V": {"mean": -0.201, "standard_error": 0.067, "cells": 128, "mean_from_the_stack_with_no_layer": 0.063}, "r2SCAN": {"vacuum_step_hafnia_less_silica_eV": -1.703, "slab_gap_eV": 3.408, "highest_filled_state_shares": {"O": 0.94, "Si": 0.0, "Hf": 0.05, "Ta": 0.0, "Nb": 0.01}, "lowest_empty_state_shares": {"O": 0.34, "Si": 0.01, "Hf": 0.05, "Ta": 0.33, "Nb": 0.27}, "threshold_shift_V": 0.288, "largest_force_left_eV_per_angstrom": 0.091, "dopants": {"Nb": {"effective_coordination_number": 4.25, "oxygen_bond_angstrom": 1.884, "share_of_its_oxygens_on_Si": 0.32, "share_of_its_oxygens_on_Hf": 0.47}, "Ta": {"effective_coordination_number": 5.37, "oxygen_bond_angstrom": 1.952, "share_of_its_oxygens_on_Si": 0.05, "share_of_its_oxygens_on_Hf": 0.75}}, "Si_O_Si_bridges": 43, "oxygens_on_one_Si": 10, "O_O_bonds": 0}, "structure_from_the_learned_potentials": {"cell_angstrom": [10.5, 10.5, 30.0], "elements": "O O O O O Si Si O Si Si Si O Si Si O O O Si O Si Si O O Si Si Si O O O O O Si O O O O O O O O Si O O O Si O O O O O O O O Si O O O Si Si O Si Si Si O Si O Si O O O O O Hf O O O Hf O Hf O O O O O O O Hf O O O Hf Hf O O O O Hf O O O O O O Hf Hf O Hf O Hf O O Hf O O Hf Hf O O Hf O Hf O Hf O Hf O Hf O O Hf O Hf O O Hf O O O O O O O Hf Hf O O O Ta O O O O O O Ta Nb O Ta O Nb O O Nb O O O Ta O O O O Nb", "tags": "1010110000001111001011010011000100110011101000010101110010110100101101102112222212121122122122212121111111122221112221122112111222121212212112111111111111111111111111111111", "positions_angstrom": [[0.254, 9.822, 16.973], [6.463, 9.793, 5.379], [7.511, 6.302, 17.508], [7.145, 3.904, 5.76], [4.935, 5.556, 12.152], [9.272, 0.781, 9.108], [5.062, 9.721, 6.217], [4.737, 3.018, 6.303], [2.286, 0.317, 6.297], [1.471, 7.931, 7.566], [6.609, 5.971, 8.652], [3.157, 4.156, 8.033], [1.005, 9.278, 13.168], [9.158, 5.902, 11.458], [1.086, 8.099, 9.173], [0.604, 8.811, 11.702], [5.326, 6.929, 8.278], [5.747, 4.28, 6.495], [0.495, 6.644, 16.619], [3.699, 2.698, 7.493], [10.432, 8.496, 10.263], [4.604, 3.293, 11.013], [3.79, 0.089, 5.661], [3.764, 4.539, 11.644], [8.681, 3.822, 6.328], [6.807, 9.943, 8.646], [9.708, 9.892, 9.834], [4.529, 9.172, 12.029], [4.597, 8.189, 6.107], [6.177, 4.528, 8.046], [0.676, 4.201, 8.672], [3.833, 2.125, 10.191], [8.748, 3.639, 7.948], [8.982, 10.395, 5.44], [9.36, 7.276, 10.553], [6.687, 5.929, 10.209], [1.889, 9.407, 7.008], [8.011, 6.479, 7.931], [9.739, 2.149, 9.851], [7.644, 0.802, 9.007], [2.158, 4.127, 9.313], [4.516, 2.015, 8.712], [9.779, 3.206, 13.595], [9.978, 0.842, 7.656], [9.97, 1.032, 6.04], [5.452, 10.163, 7.756], [8.366, 7.775, 5.617], [2.296, 2.639, 9.972], [2.732, 6.909, 7.313], [2.3, 10.202, 13.078], [0.962, 0.732, 5.432], [3.715, 0.801, 11.059], [2.834, 4.026, 12.854], [3.767, 0.031, 12.479], [9.45, 2.54, 5.681], [2.49, 1.681, 7.17], [6.537, 7.653, 12.195], [7.912, 9.303, 5.958], [6.135, 9.135, 11.725], [6.463, 9.293, 10.112], [9.066, 6.73, 6.672], [6.403, 6.12, 11.777], [4.341, 6.862, 6.968], [4.889, 5.607, 6.063], [5.928, 4.458, 15.364], [9.337, 5.275, 5.99], [9.738, 3.659, 9.242], [6.857, 10.102, 12.806], [0.046, 7.358, 7.002], [2.752, 5.138, 10.466], [9.387, 4.664, 10.453], [7.828, 9.237, 7.592], [9.575, 9.403, 23.081], [3.549, 1.673, 18.221], [3.774, 5.397, 18.576], [0.188, 0.653, 22.802], [6.907, 7.652, 24.172], [5.756, 2.403, 24.611], [4.316, 2.401, 23.092], [2.947, 9.394, 24.554], [9.369, 9.311, 20.954], [0.503, 5.903, 24.617], [3.518, 9.138, 18.707], [5.756, 5.906, 24.611], [6.807, 5.991, 20.21], [6.855, 2.128, 20.96], [6.908, 4.153, 24.177], [2.946, 5.898, 24.565], [9.054, 0.347, 18.963], [0.189, 4.151, 22.805], [9.573, 2.403, 23.084], [8.141, 7.582, 20.453], [2.91, 0.651, 22.606], [5.436, 4.151, 22.796], [2.947, 2.393, 24.57], [5.601, 1.495, 16.182], [9.574, 5.903, 23.08], [6.318, 1.017, 18.77], [0.504, 2.4, 24.621], [1.81, 3.718, 20.03], [1.59, 9.369, 20.609], [6.886, 9.064, 20.248], [2.948, 7.23, 16.534], [6.908, 7.57, 16.017], [3.01, 7.895, 20.499], [4.58, 0.814, 13.627], [1.701, 1.021, 16.98], [5.437, 7.649, 22.786], [4.319, 5.899, 23.091], [2.913, 7.639, 22.606], [8.195, 2.407, 24.549], [10.482, 9.531, 19.204], [9.404, 2.749, 20.92], [3.999, 6.043, 21.016], [1.656, 7.648, 24.191], [1.654, 4.148, 24.197], [8.164, 4.153, 22.592], [5.395, 9.059, 15.544], [5.799, 5.653, 18.478], [8.163, 0.657, 22.592], [6.904, 0.654, 24.175], [9.554, 5.892, 21.024], [2.981, 0.489, 20.287], [8.195, 9.404, 24.542], [3.625, 4.137, 20.41], [2.169, 2.089, 15.237], [7.475, 3.875, 20.614], [2.911, 4.141, 22.613], [0.505, 9.401, 24.618], [4.32, 9.399, 23.083], [4.168, 9.514, 21.01], [1.656, 0.649, 24.193], [3.937, 2.21, 20.96], [0.192, 7.654, 22.797], [10.435, 4.275, 20.216], [5.756, 9.403, 24.605], [8.196, 5.907, 24.544], [5.924, 4.124, 17.001], [8.166, 7.651, 22.59], [1.35, 0.691, 18.956], [9.411, 7.639, 18.788], [5.434, 0.653, 22.79], [7.69, 0.374, 20.388], [6.178, 0.236, 14.624], [8.071, 1.149, 14.921], [10.302, 10.046, 14.002], [6.044, 6.047, 15.112], [9.496, 10.41, 15.645], [9.318, 4.418, 16.242], [8.874, 6.878, 15.423], [0.426, 4.976, 18.35], [5.574, 3.789, 19.439], [1.784, 6.993, 19.23], [2.901, 10.159, 16.276], [2.069, 5.89, 17.668], [8.898, 2.968, 15.034], [4.503, 3.924, 14.859], [9.39, 5.836, 17.477], [2.467, 4.336, 16.634], [0.072, 6.505, 14.523], [10.157, 6.157, 12.72], [10.215, 1.659, 16.155], [5.337, 2.186, 17.858], [5.461, 7.541, 17.577], [7.945, 9.366, 15.905], [8.659, 4.424, 18.986], [3.94, 8.724, 16.938], [1.149, 5.046, 14.605], [1.192, 7.966, 14.132], [7.13, 3.656, 14.666], [7.805, 5.52, 12.321], [2.629, 3.77, 14.771]]}, "structure_after_r2SCAN": {"cell_angstrom": [10.5, 10.5, 30.0], "elements": "O O O O O Si Si O Si Si Si O Si Si O O O Si O Si Si O O Si Si Si O O O O O Si O O O O O O O O Si O O O Si O O O O O O O O Si O O O Si Si O Si Si Si O Si O Si O O O O O Hf O O O Hf O Hf O O O O O O O Hf O O O Hf Hf O O O O Hf O O O O O O Hf Hf O Hf O Hf O O Hf O O Hf Hf O O Hf O Hf O Hf O Hf O Hf O O Hf O Hf O O Hf O O O O O O O Hf Hf O O O Ta O O O O O O Ta Nb O Ta O Nb O O Nb O O O Ta O O O O Nb", "tags": "1010110000001111001011010011000100110011101000010101110010110100101101102112222212121122122122212121111111122221112221122112111222121212212112111111111111111111111111111111", "positions_angstrom": [[0.906, 9.876, 16.82], [6.463, 9.793, 5.379], [8.057, 6.294, 17.219], [7.145, 3.904, 5.76], [5.009, 5.73, 12.09], [9.271, 0.784, 9.108], [5.062, 9.721, 6.217], [4.737, 3.018, 6.303], [2.286, 0.317, 6.297], [1.471, 7.931, 7.566], [6.609, 5.971, 8.652], [3.157, 4.156, 8.033], [1.305, 9.343, 13.091], [9.294, 5.898, 11.481], [1.124, 8.111, 9.166], [0.807, 9.004, 11.619], [5.326, 6.929, 8.278], [5.747, 4.28, 6.495], [1.071, 6.779, 16.428], [3.699, 2.698, 7.493], [10.522, 8.557, 10.278], [4.78, 3.512, 10.786], [3.79, 0.089, 5.661], [3.909, 4.677, 11.505], [8.681, 3.822, 6.328], [6.807, 9.943, 8.646], [9.714, 9.892, 9.822], [4.755, 9.292, 12.056], [4.597, 8.189, 6.107], [6.177, 4.528, 8.046], [0.676, 4.201, 8.672], [3.943, 2.251, 10.198], [8.748, 3.639, 7.948], [8.982, 10.395, 5.44], [9.508, 7.323, 10.674], [6.765, 5.998, 10.203], [1.889, 9.407, 7.008], [8.011, 6.479, 7.931], [9.743, 2.151, 9.853], [7.641, 0.804, 9.015], [2.166, 4.165, 9.318], [4.516, 2.015, 8.712], [10.404, 3.097, 13.422], [9.978, 0.842, 7.656], [9.97, 1.032, 6.04], [5.452, 10.163, 7.756], [8.366, 7.775, 5.617], [2.377, 2.717, 10.048], [2.732, 6.909, 7.313], [2.561, 10.327, 13.079], [0.962, 0.732, 5.432], [3.973, 0.992, 11.148], [3.137, 3.947, 12.715], [4.042, 0.165, 12.524], [9.45, 2.54, 5.681], [2.49, 1.681, 7.17], [6.726, 7.727, 12.228], [7.912, 9.303, 5.958], [6.337, 9.189, 11.694], [6.533, 9.231, 10.072], [9.066, 6.73, 6.672], [6.526, 6.21, 11.772], [4.341, 6.862, 6.968], [4.889, 5.607, 6.063], [6.492, 4.477, 15.139], [9.337, 5.275, 5.99], [9.74, 3.656, 9.236], [7.185, 10.199, 12.633], [0.046, 7.358, 7.002], [2.778, 5.237, 10.422], [9.406, 4.687, 10.428], [7.828, 9.237, 7.592], [10.221, 9.496, 22.83], [4.166, 1.689, 18.095], [4.364, 5.544, 18.376], [0.834, 0.747, 22.55], [7.553, 7.746, 23.921], [6.401, 2.496, 24.36], [4.962, 2.495, 22.84], [3.593, 9.488, 24.302], [10.003, 9.398, 20.699], [1.149, 5.997, 24.366], [4.109, 9.178, 18.465], [6.402, 6.0, 24.36], [7.436, 6.083, 19.961], [7.506, 2.216, 20.718], [7.553, 4.247, 23.926], [3.592, 5.991, 24.314], [9.679, 0.368, 18.645], [0.835, 4.245, 22.553], [10.218, 2.497, 22.833], [8.742, 7.667, 20.224], [3.556, 0.745, 22.355], [6.082, 4.245, 22.544], [3.593, 2.487, 24.319], [6.116, 1.605, 16.014], [10.22, 5.997, 22.829], [6.998, 1.121, 18.528], [1.15, 2.494, 24.37], [2.427, 3.838, 19.782], [2.23, 9.423, 20.391], [7.519, 9.163, 19.992], [3.541, 7.296, 16.274], [7.46, 7.62, 15.769], [3.649, 7.97, 20.232], [4.94, 0.912, 13.632], [2.254, 1.037, 16.805], [6.083, 7.743, 22.535], [4.964, 5.993, 22.84], [3.559, 7.733, 22.354], [8.84, 2.5, 24.298], [11.146, 9.58, 18.984], [10.04, 2.838, 20.647], [4.649, 6.134, 20.78], [2.301, 7.742, 23.939], [2.3, 4.242, 23.946], [8.809, 4.246, 22.341], [5.946, 9.108, 15.265], [6.383, 5.739, 18.241], [8.809, 0.751, 22.341], [7.55, 0.747, 23.923], [10.187, 5.973, 20.766], [3.612, 0.579, 20.067], [8.84, 9.497, 24.291], [4.237, 4.234, 20.181], [2.657, 2.149, 15.14], [8.102, 3.961, 20.375], [3.557, 4.234, 22.362], [1.15, 9.494, 24.367], [4.966, 9.493, 22.832], [4.804, 9.6, 20.756], [2.302, 0.743, 23.941], [4.568, 2.31, 20.728], [0.837, 7.747, 22.545], [11.048, 4.367, 19.922], [6.402, 9.496, 24.353], [8.841, 6.0, 24.293], [6.421, 4.181, 16.783], [8.811, 7.744, 22.338], [1.936, 0.782, 18.801], [9.979, 7.669, 18.53], [6.08, 0.747, 22.538], [8.348, 0.459, 20.11], [6.648, 0.361, 14.462], [8.596, 1.199, 14.809], [10.629, 9.994, 14.033], [6.571, 6.073, 14.901], [9.917, 10.471, 15.689], [10.012, 4.669, 15.822], [9.422, 7.109, 15.273], [1.021, 5.018, 18.04], [6.183, 3.882, 19.227], [2.35, 7.079, 18.993], [3.507, 10.233, 16.072], [2.658, 5.979, 17.427], [9.531, 3.016, 14.877], [5.106, 3.914, 14.541], [9.962, 5.97, 17.263], [3.182, 4.41, 16.47], [0.566, 6.469, 14.38], [10.38, 5.979, 12.695], [10.71, 1.739, 16.095], [5.922, 2.273, 17.699], [6.063, 7.631, 17.359], [8.386, 9.475, 16.048], [9.268, 4.506, 18.699], [4.533, 8.782, 16.686], [1.846, 5.184, 14.465], [1.609, 7.932, 13.847], [7.748, 3.692, 14.523], [7.916, 5.576, 12.316], [3.222, 3.787, 14.621]]}, "run_times": ["melt and quench of 2 cells with the learned potential PET-MAD, 64 runs (172 atoms): 2,566 to 5,999 s each on 4 vCPUs (AMD EPYC, Intel Xeon).", "r²SCAN relaxation, 128 runs (172 atoms): 135 to 1,030 s each on 16 vCPUs (AMD EPYC, Intel Xeon).", "HSE06 single point, 4 runs (172 atoms): 442 to 1,088 s each on 16 vCPUs (AMD EPYC, Intel Xeon)."]}